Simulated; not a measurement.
{"formula": "K3BrCl2", "space_group": "P-3m1", "property": "refractive index and optical absorption", "method": {"name": "r²SCAN+rVV10 by independent particles, moved to HSE06's gap, without excitons, local fields, phonons or spin–orbit coupling", "program": "dft", "known_error": "In our tests on 54 crystals with direct gaps over 1.2 eV, it missed the refractive index measured below the gap by 3% on average, while Abbe numbers were about a quarter too high, and absorption near the edge was often only half the measured."}, "notes": ["The onsets rest on HSE06's gap, which is too narrow in such halides, and leave out excitons, which lower a real edge and so take back part of that error. In our tests on five, that gap lay from 1.5 eV under the measured edge of absorption to 0.3 above it.", "The remaining notes are on the crystal's structure and ground state.", "The gap of a halide in r²SCAN+rVV10 is typically 25 to 35% too narrow, by our tests."], "caution": "Some of these results are doubtful; see the notes after them.", "values": {"refractive_index_at_long_wavelengths": 1.57, "electronic_permittivity": 2.47, "refractive_index_at_589_nm": 1.59, "birefringence_at_long_wavelengths": 0.001, "birefringence_at_589_nm": 0.001, "abbe_number": 45, "onset_of_direct_absorption_at_1_per_μm_eV": 5.94, "onset_above_band_gap_eV": 0.05, "onset_of_direct_absorption_at_10_per_μm_eV": 6.96, "direct_absorption_at_589_nm_per_μm": 0, "efficiency_of_an_ideal_solar_cell_0.5_μm_thick_by_direct_absorption_percent": 0.0}, "structure": {"cell": {"a": 4.477, "c": 10.989}, "sites": [["K", "1a", 0, 0, 0], ["K", "2d", "1/3", "2/3", 0.3224], ["Br", "1b", 0, 0, 0.5], ["Cl", "2d", "1/3", "2/3", 0.8388]], "relaxed_in": "r²SCAN+rVV10", "starting_structure": "a calculated one from the Materials Project"}, "ground_state": {"method": "r²SCAN+rVV10", "program": "dft", "energy_above_hull_meV_per_atom": 2, "magnetic_order": "none"}, "notes_on_the_results": {"notes": ["Every transition is moved up by 0.67 eV, which makes the least direct gap 5.89 eV, as in HSE06. That is also its band gap.", "The transition across r²SCAN+rVV10's least direct gap, at Γ, is allowed: its Kane energy 2|p|²/m is 2.53 eV, as a mean over polarisations (3.8 across c and 0.00 along c). That is summed over the 2 transitions within about 0.03 eV of the lowest.", "Some polarisation reaches 1 per μm at 5.92 eV, and at 6.19 eV all of them do, a spread of 0.27 eV. By axis, it is first reached at 5.92 eV across c and 6.19 eV along c.", "Up to 13 eV, the mean ε₂, smoothed by 0.1 eV, has peaks of 3.6 at 8.9 eV and 3.6 at 11.3 eV.", "Spin–orbit coupling, which is left out, narrows the least direct gap by 0.16 eV, and may move the onsets by as much."]}, "run_times": {"this_property": ["HSE06 single point with band energies (6 atoms, 36 k-points, bands at 3 k-points): 6 s on 16 vCPUs (AMD EPYC).", "r²SCAN+rVV10 single point with independent-particle optics (6 atoms, 144 k-points, 58 bands, k·p interpolation between the k-points): 23 s on 4 vCPUs (Intel Xeon).", "r²SCAN+rVV10 single point with independent-particle optics (6 atoms, 144 k-points, 1 k-point for the optics, 19 empty bands): 17 s on 4 vCPUs (Intel Xeon).", "Together these used 4.3 vCPU-minutes."]}}